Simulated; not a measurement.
{"material": "amorphous Al₀.₅La₀.₅O₁.₂₉N₀.₁₄ on GaN", "family": "amorphous insulators on GaN and silicon carbide", "design": {"channel": "GaN", "host": "Al", "guest": "La", "share": 0.5, "nitrogen": 0.1}, "what": "one cell of amorphous Al₀.₅La₀.₅O₁.₂₉N₀.₁₄", "formula": "Al22La22N6O57", "method": "Quenched from the melt with the learned potential PET-MAD, which also gave the vibrations, and relaxed with its cell in r²SCAN (our DFT code). The gap with vibrations is from one snapshot, so its difference from the gap at rest is noisy. A gap is at Γ. It passes over one filled level for every 20 anions, and up to as many empty ones that are spread over fewer than ten atoms. The optical permittivity is from r²SCAN in VASP.", "check_against_measurements": {"summary": "Barriers for holes were compared with 18 photoemission values from three groups, mostly of simple oxides on GaN. A change of insulator within one group's values was 0.63 eV off, against 1.03 eV for predicting no change, but among the metal oxides alone it was hardly better than predicting no change. Barriers for electrons failed the same check (1.6 eV off, no better than no change), and oxynitrides, the interface's own dipole and the other properties are unchecked.", "properties": {"barrier for holes": {"bar": "missed, with an error in a change of 0.63 eV, where 0.5 was allowed and predicting no change gives 1.03", "least_change_taken_as_resolved": "0.65 eV"}}, "failed": {"barrier for electrons": "an error in a change of 1.63 eV, against a bar of 0.50 and 1.60 for predicting no change"}}, "known_limit": "Against 12 measured cases on GaN and SiC, ten of this method's conduction edges were within about 0.8 eV, as often high as low. MgO's was about 3 eV too low, and that of an oxide of Al and Ti 1.5 eV too high. So a change in the barrier for electrons between insulators was no better than predicting none.", "caveats": ["By our own rule, a cell is partly crystallised if its cations' strongest Bragg peak is over half a perfect crystal's. Glassy ones have 0.15 to 0.4 of it, and some lie between.", "The hybrid's gaps of these glasses can miss those of real films by about 2 eV either way. Silica's is 9.9 eV against a measured 8.9 (Afanas'ev and Stesmans, 2000), and MgO's barriers on GaN are 2.3 eV for holes and 0.1 for electrons, against a measured 1.2 and 2.8 (Supardan and colleagues, 2019)."], "quench_ps": 14.1, "partly_crystallised": false, "density_g_cm3": 4.94, "optical_permittivity_zz": 3.654, "gap_ev": {"r2scan": 3.364, "hse06": 4.223, "dielectric_dependent_pbe0": 5.133, "dielectric_dependent_pbe0_with_vibrations": 5.037}, "cations": {"Al": {"anions_around": 4.136, "median_bond_angstrom": 1.786}, "La": {"anions_around": 6.818, "median_bond_angstrom": 2.512}}, "largest_force_left_ev_angstrom": 0.042, "structure_from_learned_potential": {"lattice_angstrom": [[11.658, 0.0, 0.0], [0.0, 11.658, 0.0], [0.0, 0.0, 11.658]], "sites_fractional": [["La", 0.1142, 0.4035, 0.7955], ["La", 0.6837, 0.353, 0.4123], ["Al", 0.1235, 0.1092, 0.9271], ["La", 0.66, 0.4738, 0.6844], ["O", 0.2307, 0.1691, 0.0149], ["La", 0.2074, 0.1378, 0.6627], ["La", 0.5805, 0.8941, 0.4018], ["Al", 0.7259, 0.0928, 0.2962], ["O", 0.6329, 0.6954, 0.3746], ["O", 0.6255, 0.4871, 0.2359], ["O", 0.7206, 0.6145, 0.0596], ["La", 0.8893, 0.9969, 0.525], ["O", 0.0746, 0.2044, 0.8142], ["La", 0.411, 0.3581, 0.8501], ["N", 0.787, 0.541, 0.5053], ["O", 0.046, 0.89, 0.4536], ["O", 0.2836, 0.8764, 0.6304], ["O", 0.1669, 0.9976, 0.8275], ["O", 0.1192, 0.2402, 0.227], ["Al", 0.3942, 0.1504, 0.4177], ["La", 0.0505, 0.3258, 0.4342], ["Al", 0.7908, 0.4051, 0.9552], ["O", 0.6307, 0.6714, 0.6387], ["N", 0.4934, 0.2609, 0.4601], ["O", 0.4216, 0.6151, 0.2582], ["La", 0.6437, 0.1663, 0.9202], ["Al", 0.4081, 0.9632, 0.6204], ["La", 0.9029, 0.2185, 0.1202], ["O", 0.0797, 0.353, 0.0182], ["Al", 0.1842, 0.6397, 0.9375], ["Al", 0.5438, 0.5807, 0.3318], ["O", 0.5754, 0.969, 0.986], ["O", 0.5767, 0.2911, 0.7717], ["O", 0.9828, 0.3974, 0.6221], ["O", 0.7483, 0.0663, 0.7168], ["O", 0.1672, 0.7006, 0.3174], ["Al", 0.1273, 0.6746, 0.1755], ["O", 0.4794, 0.7793, 0.0717], ["O", 0.9679, 0.6217, 0.6872], ["La", 0.7281, 0.8504, 0.718], ["Al", 0.3275, 0.5178, 0.0584], ["O", 0.5354, 0.8816, 0.6306], ["O", 0.7887, 0.8527, 0.0498], ["O", 0.2522, 0.9155, 0.0177], ["Al", 0.3804, 0.7285, 0.1693], ["Al", 0.7392, 0.7314, 0.9742], ["O", 0.2395, 0.6592, 0.5404], ["Al", 0.6154, 0.5141, 0.0827], ["O", 0.7627, 0.8211, 0.5175], ["N", 0.2703, 0.3251, 0.7059], ["Al", 0.6938, 0.9625, 0.0856], ["O", 0.1736, 0.7607, 0.8446], ["O", 0.4737, 0.5042, 0.0384], ["O", 0.0123, 0.0541, 0.0178], ["O", 0.402, 0.8399, 0.8415], ["La", 0.3682, 0.4109, 0.5305], ["Al", 0.1648, 0.5911, 0.4254], ["O", 0.3001, 0.3831, 0.1201], ["O", 0.8311, 0.2664, 0.9126], ["O", 0.1809, 0.0055, 0.2732], ["N", 0.4161, 0.0044, 0.4673], ["La", 0.0066, 0.9288, 0.2513], ["La", 0.2586, 0.8651, 0.411], ["La", 0.883, 0.2265, 0.7155], ["O", 0.6507, 0.976, 0.2295], ["La", 0.9912, 0.8703, 0.9429], ["Al", 0.261, 0.8854, 0.8724], ["N", 0.038, 0.5776, 0.9268], ["O", 0.2101, 0.4481, 0.4149], ["O", 0.6996, 0.0618, 0.4439], ["O", 0.462, 0.5072, 0.7124], ["O", 0.362, 0.1587, 0.262], ["Al", 0.1884, 0.2875, 0.0973], ["O", 0.7332, 0.2987, 0.5961], ["Al", 0.9182, 0.6045, 0.8296], ["Al", 0.2127, 0.1481, 0.2984], ["O", 0.2382, 0.1883, 0.4437], ["Al", 0.5141, 0.8345, 0.9421], ["N", 0.2541, 0.656, 0.0846], ["Al", 0.7093, 0.6757, 0.5065], ["O", 0.8784, 0.076, 0.2866], ["O", 0.8488, 0.7323, 0.8678], ["O", 0.8881, 0.3667, 0.3217], ["O", 0.6252, 0.7591, 0.8771], ["La", 0.4326, 0.702, 0.6834], ["O", 0.8737, 0.4324, 0.0789], ["O", 0.9405, 0.8955, 0.7012], ["La", 0.4925, 0.3057, 0.1804], ["O", 0.6762, 0.226, 0.2507], ["O", 0.8138, 0.4929, 0.8335], ["O", 0.0158, 0.5655, 0.447], ["O", 0.2714, 0.5144, 0.9077], ["La", 0.0913, 0.7847, 0.6397], ["O", 0.0412, 0.5502, 0.1815], ["O", 0.4041, 0.0885, 0.7027], ["Al", 0.0126, 0.4838, 0.0498], ["O", 0.0372, 0.7858, 0.1214], ["O", 0.0036, 0.1565, 0.5638], ["Al", 0.9299, 0.5322, 0.5679], ["O", 0.3802, 0.8537, 0.2587], ["O", 0.4798, 0.1995, 0.0251], ["O", 0.6539, 0.3832, 0.0116], ["La", 0.5853, 0.1511, 0.6125], ["O", 0.5344, 0.5006, 0.4588], ["La", 0.8621, 0.5475, 0.2764], ["La", 0.3802, 0.0098, 0.1099], ["O", 0.7632, 0.0927, 0.0618]]}, "structure_after_r2scan": {"lattice_angstrom": [[11.595, -0.034, -0.425], [-0.034, 11.933, 0.148], [-0.425, 0.148, 11.304]], "sites_fractional": [["La", 0.1198, 0.399, 0.7898], ["La", 0.7016, 0.3606, 0.41], ["Al", 0.1266, 0.1071, 0.9484], ["La", 0.6584, 0.4666, 0.678], ["O", 0.2255, 0.1767, 0.0442], ["La", 0.2163, 0.1284, 0.6773], ["La", 0.5735, 0.8937, 0.3995], ["Al", 0.7222, 0.0988, 0.3007], ["O", 0.6083, 0.6992, 0.3815], ["O", 0.6201, 0.4984, 0.234], ["O", 0.7305, 0.6293, 0.0883], ["La", 0.8984, 0.9987, 0.5149], ["O", 0.0797, 0.1882, 0.8226], ["La", 0.4239, 0.3896, 0.8615], ["N", 0.7932, 0.5486, 0.4766], ["O", 0.0417, 0.8927, 0.4372], ["O", 0.2693, 0.8995, 0.63], ["O", 0.2093, 0.9944, 0.8888], ["O", 0.0979, 0.2318, 0.2349], ["Al", 0.3892, 0.1472, 0.4144], ["La", 0.0531, 0.3177, 0.4429], ["Al", 0.7662, 0.4208, 0.9442], ["O", 0.65, 0.6642, 0.6415], ["N", 0.4922, 0.2598, 0.4407], ["O", 0.4059, 0.603, 0.2549], ["La", 0.6193, 0.1446, 0.8998], ["Al", 0.4126, 0.9559, 0.6277], ["La", 0.8797, 0.2332, 0.129], ["O", 0.0658, 0.3514, 0.0223], ["Al", 0.1895, 0.6278, 0.9223], ["Al", 0.5388, 0.5764, 0.3354], ["O", 0.5579, 0.9515, 0.0044], ["O", 0.5647, 0.2916, 0.7609], ["O", 0.9898, 0.4136, 0.6143], ["O", 0.747, 0.0651, 0.7346], ["O", 0.1764, 0.7011, 0.3079], ["Al", 0.1254, 0.6753, 0.1621], ["O", 0.5072, 0.6972, 0.0641], ["O", 0.9446, 0.6409, 0.6816], ["La", 0.7259, 0.842, 0.7173], ["Al", 0.3318, 0.5208, 0.1414], ["O", 0.5333, 0.8649, 0.6214], ["O", 0.7955, 0.86, 0.0805], ["O", 0.3527, 0.8483, 0.0214], ["Al", 0.3812, 0.7356, 0.1443], ["Al", 0.753, 0.7422, 0.9948], ["O", 0.266, 0.6762, 0.5326], ["Al", 0.5877, 0.5579, 0.0753], ["O", 0.7645, 0.8214, 0.5135], ["N", 0.2705, 0.3111, 0.7007], ["Al", 0.6906, 0.9637, 0.093], ["O", 0.1712, 0.7645, 0.8452], ["O", 0.4497, 0.4738, 0.0661], ["O", 0.0143, 0.0414, 0.0215], ["O", 0.4114, 0.8166, 0.8214], ["La", 0.3703, 0.3967, 0.5313], ["Al", 0.1738, 0.6018, 0.4266], ["O", 0.2802, 0.3858, 0.1711], ["O", 0.7881, 0.2772, 0.9182], ["O", 0.1768, 0.9983, 0.2547], ["N", 0.4198, 0.0076, 0.4708], ["La", 0.9869, 0.9346, 0.2161], ["La", 0.2595, 0.8685, 0.3976], ["La", 0.8814, 0.2148, 0.7343], ["O", 0.6406, 0.9892, 0.2325], ["La", 0.004, 0.8728, 0.912], ["Al", 0.2823, 0.8642, 0.8742], ["N", 0.0428, 0.5678, 0.9176], ["O", 0.201, 0.458, 0.4263], ["O", 0.7022, 0.0671, 0.4506], ["O", 0.465, 0.504, 0.7009], ["O", 0.3501, 0.1531, 0.2572], ["Al", 0.1745, 0.2937, 0.1172], ["O", 0.7419, 0.295, 0.5998], ["Al", 0.9149, 0.6082, 0.8274], ["Al", 0.2008, 0.1358, 0.293], ["O", 0.2355, 0.1759, 0.4434], ["Al", 0.506, 0.8141, 0.9556], ["N", 0.2513, 0.6431, 0.0784], ["Al", 0.7147, 0.6778, 0.5021], ["O", 0.8736, 0.0778, 0.2941], ["O", 0.8541, 0.7317, 0.8837], ["O", 0.8896, 0.3679, 0.3192], ["O", 0.6361, 0.7763, 0.892], ["La", 0.4332, 0.6897, 0.6693], ["O", 0.8615, 0.4377, 0.0712], ["O", 0.959, 0.8986, 0.7028], ["La", 0.488, 0.3037, 0.1924], ["O", 0.6864, 0.2333, 0.2441], ["O", 0.8188, 0.4935, 0.8219], ["O", 0.0336, 0.6153, 0.4735], ["O", 0.2674, 0.531, 0.8451], ["La", 0.087, 0.7746, 0.6164], ["O", 0.0329, 0.5579, 0.1757], ["O", 0.4336, 0.0701, 0.7212], ["Al", 0.0051, 0.4832, 0.0442], ["O", 0.0484, 0.7922, 0.1022], ["O", 0.0027, 0.1606, 0.5741], ["Al", 0.9339, 0.5465, 0.5613], ["O", 0.4002, 0.8449, 0.2525], ["O", 0.4796, 0.1983, 0.0282], ["O", 0.6254, 0.4661, 0.9547], ["La", 0.5874, 0.1501, 0.6024], ["O", 0.5392, 0.4915, 0.4636], ["La", 0.8493, 0.5559, 0.2567], ["La", 0.379, 0.0282, 0.0984], ["O", 0.7539, 0.0904, 0.0552]]}, "run_times": ["r²SCAN and HSE06 on the channel's crystal in our DFT code (4 atoms): 11 s on 16 vCPUs (Intel Xeon).", "melt, quench and vibrations of the glass with PET-MAD, 6 runs (107 atoms): 2,384 to 3,358 s each on 4 vCPUs (AMD EPYC).", "r²SCAN relaxation of the glass in our DFT code, 6 runs (107 atoms): 308 to 1,019 s each on 16 vCPUs (AMD EPYC, Intel Xeon).", "levels of the glass in our DFT code, once with HSE06 and twice with dielectric-dependent PBE0, 6 runs (107 atoms): 234 to 487 s each on 16 vCPUs (AMD EPYC, Intel Xeon).", "melt and quench of the insulator on the channel with PET-MAD, 10 runs (288 atoms): 807 to 1,651 s each on 16 vCPUs (AMD EPYC, Intel Xeon).", "r²SCAN relaxation of the stack in our DFT code, 10 runs (378 atoms): 453 to 1,351 s each on 16 vCPUs (AMD EPYC, Intel Xeon)."]}